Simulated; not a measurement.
{"material": "amorphous Sn₅₆In₂₀Si₁₅Ga₉ oxide", "nominal_atomic_percent": {"Ga": 3.15, "In": 7.01, "O": 64.97, "Si": 5.25, "Sn": 19.61}, "how_its_cells_were_made": "The learned potential PET-MAD-S 1.6 cooled 6 melts of about 99 atoms (starting temperature 3200 to 3600 K) at 70 to 79 K/ps, with its pressure corrected to DFT's, to 45% of their starting temperature, and then to 300 K in a few ps. VASP, in r²SCAN+rVV10 without spin, then relaxed each glass's atoms and volume at 0 K. Springs kept the hot anions from pairing. So fast a quench leaves more disorder than a real glass has, and the composition may really crystallise or unmix.", "cell": "Number 6 of 6. One cell's values scatter about the glass's.", "atoms_in_the_cell": {"Ga": 3, "In": 7, "O": 63, "Si": 5, "Sn": 19}, "structure": {"method": "A learned potential's quench, last relaxed in r²SCAN+rVV10 by our DFT code.", "cubic_cell_side_angstrom": 10.711, "positions_angstrom": {"Ga": [[4.3, 4.37, 7.32], [3.08, 9.08, 2.03], [4.55, 1.6, 9.26]], "In": [[9.03, 8.41, 5.97], [4.78, 0.1, 5.63], [1.67, 4.63, 5.31], [9.84, 9.27, 0.15], [5.19, 4.52, 0.33], [6.79, 6.69, 3.24], [1.72, 10.59, 6.13]], "O": [[10.62, 3.32, 5.02], [5.67, 6.44, 10.24], [1.55, 6.06, 2.13], [10.29, 3.91, 2.24], [5.44, 5.35, 2.44], [3.66, 10.44, 10.07], [3.68, 0.22, 7.59], [4.89, 2.98, 3.57], [2.12, 3.43, 3.59], [5.53, 7.26, 4.93], [0.42, 9.07, 6.48], [2.76, 2.13, 9.71], [7.31, 8.6, 2.89], [3.0, 1.13, 5.09], [5.85, 0.07, 3.64], [5.69, 4.4, 5.91], [2.23, 8.22, 3.51], [8.69, 2.41, 10.51], [7.34, 4.89, 0.38], [6.2, 1.52, 5.79], [0.05, 5.98, 4.51], [3.22, 0.29, 2.06], [7.45, 2.24, 2.08], [1.36, 2.0, 1.49], [9.92, 8.84, 4.02], [7.21, 7.43, 7.86], [3.16, 7.21, 0.1], [3.51, 5.39, 4.23], [1.6, 9.27, 0.96], [8.0, 6.54, 5.19], [3.52, 4.13, 1.62], [1.26, 4.84, 10.59], [2.77, 8.43, 8.35], [5.08, 2.77, 7.93], [8.03, 8.21, 10.13], [4.77, 8.64, 2.44], [0.41, 0.2, 9.88], [9.86, 6.95, 7.22], [8.85, 0.57, 4.36], [9.36, 5.48, 9.39], [6.42, 10.34, 1.09], [2.61, 3.73, 6.95], [2.08, 6.68, 6.04], [4.48, 6.32, 7.24], [0.37, 7.89, 9.48], [8.58, 10.67, 9.7], [3.52, 9.21, 5.67], [9.18, 4.54, 6.78], [5.48, 2.45, 0.01], [0.05, 3.15, 8.72], [10.26, 7.5, 1.35], [7.85, 9.82, 6.85], [8.43, 1.95, 7.5], [5.15, 8.8, 8.68], [7.97, 3.08, 5.02], [8.14, 5.06, 3.02], [0.66, 0.32, 4.0], [6.18, 0.53, 9.11], [6.85, 4.87, 8.11], [0.89, 5.48, 8.0], [0.11, 0.98, 7.03], [3.71, 4.82, 9.21], [9.68, 10.48, 1.88]], "Si": [[4.27, 4.42, 3.11], [6.11, 9.6, 2.48], [9.92, 10.42, 3.44], [3.79, 9.7, 8.63], [9.94, 5.42, 7.89]], "Sn": [[8.59, 3.8, 1.38], [7.09, 1.2, 0.16], [4.14, 6.93, 9.14], [1.05, 7.57, 7.58], [7.18, 9.43, 8.68], [6.59, 1.98, 3.86], [6.85, 3.08, 7.03], [3.55, 7.38, 4.9], [9.16, 4.8, 4.72], [1.88, 3.82, 8.91], [1.47, 4.05, 1.72], [0.41, 7.39, 3.17], [9.84, 1.46, 8.97], [7.57, 6.27, 9.58], [2.03, 0.54, 0.26], [9.55, 1.83, 5.78], [2.2, 1.46, 3.31], [6.41, 6.24, 6.49], [1.22, 6.89, 0.26]]}}, "density": {"method": "The volume that VASP's r²SCAN+rVV10 gave after the learned potential's quench.", "known_error": "It was 4% from the measured density (root mean square) in 45 oxide glasses and dense films.", "g_per_cm3": 5.97}, "thermal_conductivity": {"method": "Calculated by the harmonic theory of Allen and Feldman, in r²SCAN+rVV10 without spin, by our plane-wave PAW DFT code. That relaxed the cell's atoms again at its volume, to 0.003 eV/Å, and found its force constants by perturbation theory, at 500 eV and Γ. They were interpolated to 4×4×4 wavevectors, with the long-ranged forces of the Born charges. A mode's diffusivity sums its couplings to the others by the heat flux, and we gave that sum's delta function a Gaussian's standard deviation of 1.2 meV, which is four spacings of the lower half of the modes. The modes have Bose–Einstein statistics, and the structure is frozen at every temperature. Anharmonicity, the long free paths of sound waves, any electrons' heat and a film's interfaces are left out.", "known_error": "It usually reads low, and it failed its check on films. For about 55 bulk oxide glasses at room temperature, it gave a median 0.8 of the measured value, and 0.65 to 1.1 for eight in ten. About a quarter of those were measured as diffusivities, which we multiplied by our own heat capacities. For 19 oxide and nitride films the median was 0.8 too, but that range was 0.5 to 1.6, and it predicted the changes between one laboratory's films no better than assuming none. In–Zn and In–Ga–Zn oxides read 0.45 to 0.75, and no oxide of Hf or Zr could be checked. Other temperatures are nearly unchecked, and the cold values can be much lower still, as Si₃N₄'s was at 100 K.", "cautions": ["Some of these results are doubtful; see the notes after them."], "at_300_k_w_per_m_k": 0.736, "along_x_y_and_z_at_300_k_w_per_m_k": [0.758, 0.752, 0.699], "by_temperature_w_per_m_k": {"100 K": 0.413, "150 K": 0.543, "200 K": 0.631, "250 K": 0.693, "300 K": 0.736, "400 K": 0.791, "500 K": 0.821, "600 K": 0.839}, "notes_on_the_results": {"cautions": ["In this cell, some interpolated modes away from Γ are imaginary, and are left out."]}}, "dielectric_response": {"method": "Perturbation theory in r²SCAN+rVV10 by our DFT code, on a shifted 2×2×2 mesh, with the ions' part from the harmonic modes at Γ. One soft mode can dominate that part in a cell.", "known_error": "These weren't themselves checked against measurements. In 356 oxide cells both constants were a median 2% above those of a method in VASP, whose static constant erred by about 25% against measured oxides. That one was 1.6 to 1.8 times too high for five of nine films with much La or Zr, and only 0.4 to 0.6 of the four highest measured constants, those of Nb₂O₅, SrTa₂O₆, LaLuO₃ and a bismuth borate.", "electronic_dielectric_constant": 3.9, "static_dielectric_constant": 13.9, "mean_born_charges_e": {"Ga": 3.04, "In": 3.4, "O": -2.01, "Si": 3.42, "Sn": 4.03}}, "run_times": ["r²SCAN+rVV10 relaxation, perturbation theory with a field and Allen–Feldman sums in our DFT code (97 atoms): 688 s on 16 vCPUs (AMD EPYC)."]}